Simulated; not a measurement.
{"subject": "Diffusion of one W adatom at a B step (with a triangular microfacet) of Os(0001)", "series": ["Adatoms at a B step (with a triangular microfacet) of Os(0001), in which the adatom changes", "W adatoms at a B step (with a triangular microfacet) of metals' close-packed faces, in which the substrate's metal changes"], "substrate": "The cell has Os₁₀₈ and one adatom, in 8.19 × 19.40 Å at 90°, and is 24.8 Å high. It was cut from the hcp crystal (a = 2.731 Å in r²SCAN+rVV10, and r²SCAN+rVV10's c/a of 1.578), with close-packed rows along x, and its lowest 54 atoms are held. The slab is the vicinal (1 0 -1 8) face, whose straight steps have no kinks and lie only four or five rows apart. The clean slab was relaxed in each semilocal method, also from one random shake, which found nothing lower by over 0.02 eV. No other reconstruction was tried, whatever the real face does.", "method": {"r²SCAN+rVV10": "Plane-wave PAW in the DFT code, with a cutoff of 570 eV (the middle of a smooth one), 4 × 2 k-points shifted off Γ, Gaussian smearing of 0.15 eV extrapolated to zero, and a dipole correction. Spin is collinear, with a free moment. Each site and saddle is converged to 0.03 eV/Å on DFT's own forces, and each saddle's DFT curvature along its path is negative or nearly zero, unless a doubt says otherwise. Forces had an SCF tolerance of 1e-6 eV an atom, which is looser than the default. Each energy had the default, and the program's search for lower electronic states.", "PBEsol": "Converged in the same way at its own lattice constant (-0.1%), with a cutoff of 420 eV. Its points began at r²SCAN+rVV10's, and it had no search of its own for other sites or paths.", "RPBE": "Converged in the same way at its own lattice constant (+1.2%), with a cutoff of 420 eV. Its points began at r²SCAN+rVV10's, and it had no search of its own for other sites or paths.", "search": "The learned potential PET-MAD-S v1.6.0, corrected to this case's 41 r²SCAN+rVV10 points, proposed the structures. From 19 unlike places it found 11 sites and traced 6 paths between sites, and 1 exchange with one surface atom, of which DFT followed the lowest if it came within about 0.6 eV of the hops. Every energy here is DFT's, but which sites a saddle joins, and the stability of each point in other directions, rest on that corrected potential.", "left_out": "The energies have no zero-point or thermal part, and no spin–orbit coupling. The cell is neutral, and the surface has no defects but those named."}, "known_errors": ["Against 5 measured barriers along steps, r²SCAN+rVV10's median error is 35% (0.27 eV), and against 10 measured Ehrlich–Schwoebel barriers it is 0.15 eV (120% of their mean size), with 0.68 eV the worst. PBEsol's are 39% and 136%, and RPBE's 30% and 98%. Always guessing the median measured value would err by 18% and 0.05 eV (44%), so both miss our marks. It was noticed afterwards that one measured descent probably counts from a trap at the step's brink. Counted so, r²SCAN+rVV10's median error falls to 0.10 eV (85%), which still misses. Real steps have kinks, at which descent can be easier. On flat faces, mostly of metals, r²SCAN+rVV10's barriers have a median error of 26% against 87 measurements, which misses our mark of 20%.", "Against 26 measured adsorption energies of metal atoms, nearly all on metals, r²SCAN+rVV10's median error is 26% (0.53 eV; always guessing the measured median gives 15%), and it binds too strongly in 21. That misses our mark of 10%.", "A harder search from other starts, begun on another potential, was made for 7 random cases of this sort (1 slower one had not ended, and may do worse). It changed none of 27 barriers by over 0.03 eV, and 1 more had a value in only one of the searches. Rearranged structures are only met by chance, and it met one over 0.1 eV below the usual search's lowest in none of those cases.", "In 4 random cases at steps, one more layer with a finer k-mesh and more vacuum changed barriers by a mean of 0.02 eV (4% of their mean size) and at most 0.05 eV, and adsorption energies by a mean of 0.01 eV (1% or less of their mean size) and at most 0.01 eV. It changed one case's Ehrlich–Schwoebel barriers by more, from +0.09 to -0.06 eV by a hop, and from -0.07 to -0.16 by exchange. Wider terraces weren't tried. "], "meanings": "An adsorption energy is from the clean slab and the free atom, and is negative where the atom binds. The terrace's hop runs along the step, between the first and second rows behind the edge's own. A barrier for descending counts from the lowest site at the brink, or from the terrace's if the brink has none. An Ehrlich–Schwoebel barrier is the descent's saddle less that of the terrace's hop. In an exchange the adatom takes the place of an atom of the edge, and pushes it out to the step's foot. Exchange on the terrace and along the foot isn't covered, though on some (100) faces it is the terrace's easier move.", "energies_eV": {"barrier for hopping on the terrace": {"r²SCAN+rVV10": 0.763, "PBEsol": 0.76, "RPBE": 0.726}, "barrier for hopping along the step's foot": {"r²SCAN+rVV10": 1.13, "PBEsol": 1.1, "RPBE": 1.032}, "barrier for descending by a hop": {"r²SCAN+rVV10": 0.953, "PBEsol": 1.054, "RPBE": 0.883}, "barrier for descending by exchange": {"r²SCAN+rVV10": 1.004, "PBEsol": 1.045, "RPBE": 0.982}, "adsorption energy at the step's foot": {"r²SCAN+rVV10": -7.55, "PBEsol": -8.394, "RPBE": -6.878}}, "agreement_between_methods": ["The barrier for hopping along the step's foot spans 0.098 eV among these 3 methods, or 9% of their mean size.", "The adsorption energy at the step's foot spans 1.516 eV among these 3 methods, or 20% of their mean size.", "Of descent by a hop and descent by exchange, descent by a hop is lower in r²SCAN+rVV10 and RPBE, while the two lie within 0.02 eV in PBEsol.", "They agree on the sign of each energy that more than one of them gives."], "rates_per_second": {"about": "At 25, 100, 250 and 400 °C, for crossing one copy of that saddle from the site that its barrier counts from, by transition-state theory with no tunnelling or recrossing. Every method takes r²SCAN+rVV10's prefactors, which treat the adatom alone, on a held slab, as a quantum harmonic oscillator. The prefactors haven't been checked against measurements, and an error of 0.1 eV in a barrier changes a rate 49-fold at 25 °C and 5.6-fold at 400 °C.", "hopping on the terrace": {"prefactor": "2.6e12, 2.6e12, 2.6e12, 2.6e12 (from vibrations of 3.1, 3.2 and 6.3 THz at the site, and 4.0 and 6.0 THz across the saddle)", "r²SCAN+rVV10": "3.3e-1, 1.3e2, 1.2e5, 5.0e6", "PBEsol": "3.7e-1, 1.4e2, 1.2e5, 5.3e6", "RPBE": "1.4e0, 4.1e2, 2.6e5, 9.5e6", "fastest_over_slowest": "4.2, 3.2, 2.3, 1.9"}, "hopping along the step's foot": {"prefactor": "1.7e12, 1.7e12, 1.7e12, 1.7e12 (from vibrations of 2.4, 2.9 and 5.3 THz at the site, and 4.6 and 4.7 THz across the saddle)", "r²SCAN+rVV10": "1.4e-7, 9.5e-4, 2.3e1, 6.0e3", "PBEsol": "4.4e-7, 2.4e-3, 4.4e1, 1.0e4", "RPBE": "6.3e-6, 2.0e-2, 2.0e2, 3.3e4", "fastest_over_slowest": "45, 21, 8.8, 5.4"}, "descending by a hop": {"prefactor": "2.8e12, 2.8e12, 2.8e12, 2.8e12 (from vibrations of 3.0, 3.1 and 6.3 THz at the site, and 3.6 and 5.8 THz across the saddle)", "r²SCAN+rVV10": "2.2e-4, 3.8e-1, 1.9e3, 2.1e5", "PBEsol": "4.3e-6, 1.6e-2, 2.0e2, 3.6e4", "RPBE": "3.4e-3, 3.4e0, 8.8e3, 6.9e5", "fastest_over_slowest": "7.8e2, 2.0e2, 44, 19"}, "descending by exchange": {"prefactor": "2.6e12, 2.6e12, 2.6e12, 2.6e12 (assumed to be that for hopping on the terrace, so these rates may be tenfold off or more)", "r²SCAN+rVV10": "2.8e-5, 7.1e-2, 5.5e2, 7.9e4", "PBEsol": "5.6e-6, 2.0e-2, 2.2e2, 3.9e4", "RPBE": "6.5e-5, 1.4e-1, 9.0e2, 1.1e5", "fastest_over_slowest": "12, 7.1, 4, 3"}}, "sites_and_saddles_in_r²SCAN+rVV10": {"terrace site": {"nearest_neighbours_A": "2 Os at 2.38, 1 Os at 2.43", "distance_beyond_the_edge's_row_A": -3.83, "height_over_the_edge's_row_A": 1.83, "most_displaced_atom_of_the_slab": "Os, by 0.13 Å", "adatom's_Bader_charge_e": 0.54, "adatom's_Hirshfeld_moment_muB": 0.0, "change_in_the_work_function_eV": -0.53, "atoms_around_the_adatom_A": "W 0.00 0.00 0.00; Os -1.44 -0.42 -1.84; Os 1.44 -0.42 -1.84; Os 0.00 2.04 -1.31; Os 0.00 -2.68 -2.45; Os -2.76 1.98 -1.41; Os 2.76 1.98 -1.41; Os 0.00 0.89 -3.80"}, "saddle on the terrace": {"energy_over_the_terrace_site_eV": 0.763, "nearest_neighbours_A": "1 Os at 2.31, 1 Os at 2.33, 1 Os at 2.75", "distance_beyond_the_edge's_row_A": -3.33, "height_over_the_edge's_row_A": 1.8, "most_displaced_atom_of_the_slab": "Os, by 0.18 Å", "adatom's_Bader_charge_e": 0.51, "adatom's_Hirshfeld_moment_muB": 0.0, "change_in_the_work_function_eV": -0.52, "adatom's_rough_share_of_the_motion_along_the_path": 0.91, "atoms_around_the_adatom_A": "W 0.00 0.00 0.00; Os 0.64 -0.98 -1.99; Os -0.91 1.61 -1.42; Os 1.88 1.47 -1.37; Os -2.19 -0.86 -1.95; Os 0.52 3.71 -1.01; Os -0.83 0.41 -3.86; Os 3.31 -0.86 -2.01; Os -0.83 -3.17 -2.54; Os -3.61 1.50 -1.50"}, "site at the brink": {"energy_over_the_terrace_site_eV": 0.193, "nearest_neighbours_A": "1 Os at 2.38, 2 Os at 2.40", "distance_beyond_the_edge's_row_A": -1.43, "height_over_the_edge's_row_A": 1.82, "most_displaced_atom_of_the_slab": "Os, by 0.14 Å", "adatom's_Bader_charge_e": 0.52, "adatom's_Hirshfeld_moment_muB": 0.0, "change_in_the_work_function_eV": -0.52, "atoms_around_the_adatom_A": "W 0.00 0.00 0.00; Os 0.00 1.89 -1.44; Os -1.45 -0.46 -1.85; Os 1.45 -0.46 -1.85; Os -2.77 1.81 -1.44; Os 2.77 1.81 -1.44; Os 0.00 -2.73 -2.45; Os 0.00 0.84 -3.80"}, "saddle of the descent by a hop": {"energy_over_the_terrace_site_eV": 1.146, "nearest_neighbours_A": "2 Os at 2.31", "distance_beyond_the_edge's_row_A": 1.02, "height_over_the_edge's_row_A": 1.6, "most_displaced_atom_of_the_slab": "Os, by 0.10 Å", "adatom's_Bader_charge_e": 0.43, "adatom's_Hirshfeld_moment_muB": 1.15, "cell's_moment_muB": 0.76, "change_in_the_work_function_eV": -0.46, "adatom's_rough_share_of_the_motion_along_the_path": 0.99, "atoms_around_the_adatom_A": "W 0.00 0.00 0.00; Os -1.43 -0.62 -1.71; Os 1.43 -0.62 -1.71; Os 0.00 0.78 -3.53; Os 0.00 -2.84 -2.26; Os -4.10 -0.64 -1.80; Os -2.74 0.78 -3.53; Os 2.74 0.78 -3.53"}, "saddle of the descent by exchange": {"energy_over_the_terrace_site_eV": 1.196, "nearest_neighbours_A": "1 Os at 2.31, 1 Os at 2.44, 1 Os at 2.49", "distance_beyond_the_edge's_row_A": -0.67, "height_over_the_edge's_row_A": 1.27, "most_displaced_atom_of_the_slab": "Os, by 1.31 Å, with its neighbours 1 W at 2.31, 1 Os at 2.47 Å", "adatom's_Bader_charge_e": 0.66, "adatom's_Hirshfeld_moment_muB": -0.15, "cell's_moment_muB": 1.04, "change_in_the_work_function_eV": -0.33, "adatom's_rough_share_of_the_motion_along_the_path": 0.32, "atoms_around_the_adatom_A": "W 0.00 0.00 0.00; Os -0.40 2.16 -0.72; Os 1.36 -1.30 -1.56; Os -1.50 -1.26 -1.54; Os 2.67 0.94 -1.04; Os -2.83 1.02 -1.07; Os -0.09 0.00 -3.44; Os 1.24 2.35 -2.82; Os -1.49 2.36 -2.94; Os -0.09 -3.56 -2.10"}, "site at the step's foot": {"nearest_neighbours_A": "1 Os at 2.44, 2 Os at 2.54, 2 Os at 2.69", "distance_beyond_the_edge's_row_A": 2.38, "height_over_the_edge's_row_A": -0.13, "most_displaced_atom_of_the_slab": "Os, by 0.11 Å", "adatom's_Bader_charge_e": 0.65, "adatom's_Hirshfeld_moment_muB": 0.0, "cell's_moment_muB": 0.16, "change_in_the_work_function_eV": -0.16, "atoms_around_the_adatom_A": "W 0.00 0.00 0.00; Os 0.00 -1.00 -2.23; Os -1.40 1.33 -1.65; Os 1.40 1.33 -1.65; Os -1.38 -2.28 -0.37; Os 1.38 -2.28 -0.37; Os -2.76 -0.94 -2.15; Os 2.76 -0.94 -2.15; Os 0.00 3.70 -1.21; Os 0.00 1.05 -3.95"}, "saddle along the step's foot": {"energy_over_the_terrace_site_eV": 0.308, "nearest_neighbours_A": "2 Os at 2.38, 2 Os at 2.69", "distance_beyond_the_edge's_row_A": 2.26, "height_over_the_edge's_row_A": -0.02, "most_displaced_atom_of_the_slab": "Os, by 0.15 Å", "adatom's_Bader_charge_e": 0.63, "adatom's_Hirshfeld_moment_muB": 0.0, "change_in_the_work_function_eV": -0.23, "adatom's_rough_share_of_the_motion_along_the_path": 0.95, "atoms_around_the_adatom_A": "W 0.00 0.00 0.00; Os 0.00 -2.34 -0.42; Os 0.00 1.53 -1.82; Os -1.38 -0.82 -2.16; Os 1.38 -0.82 -2.16; Os -2.74 -2.23 -0.43; Os 2.74 -2.23 -0.44; Os -2.74 1.49 -1.80; Os 2.74 1.49 -1.80"}}, "clean_surface": {"work_function_eV": {"r²SCAN+rVV10": 5.12, "PBEsol": 5.12, "RPBE": 4.86}}, "free_atom": {"moment_muB": {"r²SCAN+rVV10": 6.0, "PBEsol": 6.0, "RPBE": 6.0}, "note": "Each is that method's lowest state, while the real atom has 4 unpaired electrons (by ASE's table)."}, "run_times": ["r²SCAN+rVV10 relaxation of a bulk metal in the DFT code (2 atoms): 18 s on 8 vCPUs (AMD EPYC).", "r²SCAN+rVV10 relaxation of a clean slab (108 atoms): 79 s on one H100.", "search for sites and paths on the learned potential PET-MAD-S v1.6.0 (109 atoms): 576 s on 8 vCPUs (Intel Xeon).", "r²SCAN+rVV10 single points that steer the search in the DFT code, 8 runs (109 atoms): 20 to 63 s each on one H100.", "search for sites and paths on the learned potential PET-MAD-S v1.6.0, corrected to the DFT points so far, 4 runs (109 atoms): 284 to 736 s each on 8 vCPUs (AMD EPYC, Intel Xeon).", "r²SCAN+rVV10 points that settle a minimum, and its search for lower states, in the DFT code, 3 runs (109 atoms): 119 to 171 s each on one H100.", "r²SCAN+rVV10 points that settle a saddle, and its search for lower states, in the DFT code, 4 runs (109 atoms): 142 to 189 s each on one H100.", "r²SCAN+rVV10 single point of a clean slab, with the search for lower states, in the DFT code (108 atoms): 69 s on one H100.", "r²SCAN+rVV10 states of a free atom in the DFT code (1 atoms): 43 s on 8 vCPUs (AMD EPYC).", "r²SCAN+rVV10 single points for the adatom's vibrations in the DFT code, 6 runs (109 atoms): 38 to 81 s each on one H100.", "PBEsol relaxation of a bulk metal in the DFT code (2 atoms): 9 s on 8 vCPUs (AMD EPYC).", "PBEsol relaxation of a clean slab, 2 runs (108 atoms): 11 to 28 s each on one H100.", "PBEsol single point of a clean slab, with the search for lower states, in the DFT code (108 atoms): 27 s on one H100.", "PBEsol states of a free atom in the DFT code (1 atoms): 13 s on 8 vCPUs (AMD EPYC).", "PBEsol points that settle a minimum, and its search for lower states, in the DFT code, 3 runs (109 atoms): 53 to 64 s each on one H100.", "PBEsol points that settle a saddle, and its search for lower states, in the DFT code, 4 runs (109 atoms): 50 to 82 s each on one H100.", "RPBE relaxation of a bulk metal in the DFT code (2 atoms): 9 s on 8 vCPUs (AMD EPYC).", "RPBE relaxation of a clean slab, 2 runs (108 atoms): 10 to 28 s each on one H100.", "RPBE single point of a clean slab, with the search for lower states, in the DFT code (108 atoms): 32 s on one H100.", "RPBE states of a free atom in the DFT code (1 atoms): 13 s on 8 vCPUs (AMD EPYC).", "RPBE points that settle a minimum, and its search for lower states, in the DFT code, 3 runs (109 atoms): 43 to 53 s each on one H100.", "RPBE points that settle a saddle, and its search for lower states, in the DFT code, 4 runs (109 atoms): 66 to 117 s each on one H100."]}